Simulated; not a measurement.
{"material": "amorphous SiO₂/largely crystalline HfO₂ with an oxide layer of 50% Al and 50% B", "family": "dipole layers between amorphous silica and largely crystalline hafnia", "design": {"dopant": "Al", "codopant": "B", "share": 50}, "added_cations_1e14_per_cm2": {"Al": 3.63, "B": 3.63}, "method": "Learned potentials made this structure. NEP89 quenched the two films, and PET-MAD relaxed them, and then, with every mass set to 25 u, melted the middle of the stack at 5000 K, held it at 3200 K for 4.5 ps, cooled it to 1400 K in 9 ps and then to 100 K, and relaxed it. r²SCAN at 500 eV (PAW, Γ point, dipole correction) then relaxed it for up to 12 steps, towards 0.12 eV/Å. Atoms tagged 0 stayed where the potentials put them, and those tagged 2 moved as one body. The undoped stacks' and crystalline oxides' values were calculated beforehand in the DFT code, with the same PAW files. A threshold shift is the vacuum step of a blank, which is the same stack with a layer of HfO₂, less this stack's.", "check_against_measurements": "This method missed its check: for six elements, differences between mean shifts were 0.32 V off, where 0.25 was allowed and predicting no change gives 0.44. That supports a large change's direction, and not its size. The other quantities are unchecked. Measured with Al alone, in other stacks: +40 mV for each 10¹⁴/cm² (Suarez-Segovia et al., IEEE Electron Device Letters), and +0.12 V for 0.56 nm of its oxide (Zheng et al., IEEE Transactions on Electron Devices, 2022). No measured shift was compared for B.", "limits": "There is no silicon channel, gate metal or fixed charge, and the layer was put at the interface by hand. The potentials have no explicit long-range electrostatics. PET-MAD's energies favour large dipoles more than r²SCAN's do, so it probably exaggerates differences between layers. The slab's free faces can set its gap. The melt's height is fixed by an assumed volume for each oxide, which the added thickness mostly repeats.", "note": "This is one small glass. Its step scatters from glass to glass by 0.6 to 1.2 V, depending on the layer, so only the mean of many is a prediction. A state's shares are as the DFT code divides it among the atoms, and another division would give other shares.", "zero_of_the_shifts": "The blank only adds HfO₂ to HfO₂, which should shift nothing, yet its vacuum step lies 0.26 ± 0.05 V from that of the stack with no layer, for an unknown cause. So the zero of these shifts is unsure by about that much, and those from the blank were mostly more negative than the measured ones.", "threshold_shift_of_all_cells_V": {"mean": 0.003, "standard_error": 0.094, "cells": 128, "mean_from_the_stack_with_no_layer": 0.268}, "r2SCAN": {"vacuum_step_hafnia_less_silica_eV": -1.757, "slab_gap_eV": 4.356, "highest_filled_state_shares": {"Si": 0.03, "O": 0.95, "Hf": 0.0, "Al": 0.01, "B": 0.0}, "lowest_empty_state_shares": {"Si": 0.0, "O": 0.39, "Hf": 0.6, "Al": 0.0, "B": 0.0}, "threshold_shift_V": -0.218, "largest_force_left_eV_per_angstrom": 0.108, "dopants": {"Al": {"effective_coordination_number": 4.05, "oxygen_bond_angstrom": 1.792, "share_of_its_oxygens_on_Si": 0.31, "share_of_its_oxygens_on_Hf": 0.56}, "B": {"effective_coordination_number": 3.15, "oxygen_bond_angstrom": 1.391, "share_of_its_oxygens_on_Si": 0.33, "share_of_its_oxygens_on_Hf": 0.42}}, "Si_O_Si_bridges": 41, "oxygens_on_one_Si": 14, "O_O_bonds": 0}, "structure_from_the_learned_potentials": {"cell_angstrom": [10.5, 10.5, 29.0], "elements": "Si Si O O O Si O Si Si O O Si O O Si O O O O O O Si O O Si Si Si Si O O O Si O O O O Si O Si O O O O O Si O O O Si O O Si O Si O O Si O O O Si O Si O O O O O Si O Si O O O O Hf O Hf O Hf O O Hf O Hf Hf O O Hf O O O Hf O Hf O Hf O O O Hf O Hf O Hf Hf O Hf O O O O O O O O O O O O Hf O O O O Hf Hf O O Hf O O O Hf Hf Hf O Hf O O Hf O O O O O Al O B O O O Al O Al O O B O O Al O B B", "tags": "01101100010001111011011010111101100111011111110010010011101000001100010021211111222212222112121221111122111221211121212122121212122221222111221111111111111111111111", "positions_angstrom": [[5.265, 9.789, 6.437], [7.454, 5.834, 9.385], [1.221, 5.909, 13.895], [4.364, 3.748, 6.842], [7.018, 5.222, 12.362], [1.771, 5.711, 12.344], [2.082, 4.79, 7.493], [4.171, 7.804, 8.45], [0.012, 1.104, 7.164], [3.545, 9.522, 12.129], [4.382, 6.175, 8.17], [0.307, 8.926, 6.172], [2.952, 1.602, 7.647], [7.678, 1.279, 15.031], [9.17, 8.393, 11.629], [7.747, 3.0, 13.471], [3.884, 6.596, 15.355], [5.263, 8.869, 7.815], [9.434, 3.697, 11.627], [9.268, 9.963, 12.033], [6.665, 4.502, 8.963], [3.872, 7.996, 11.632], [1.798, 2.93, 9.394], [0.81, 10.486, 6.276], [10.31, 0.089, 13.113], [8.231, 9.89, 6.409], [2.199, 8.289, 19.112], [6.609, 6.743, 11.84], [2.484, 4.268, 12.242], [1.221, 0.309, 12.33], [0.596, 0.721, 8.662], [7.387, 2.194, 16.318], [8.635, 5.613, 10.457], [3.448, 6.298, 5.801], [4.139, 8.991, 5.511], [7.734, 7.84, 12.162], [2.709, 0.361, 11.704], [7.045, 2.914, 10.937], [2.056, 1.378, 8.98], [2.687, 6.994, 12.04], [9.312, 8.258, 10.006], [10.465, 9.626, 14.43], [6.41, 6.739, 10.209], [4.375, 3.478, 13.688], [10.002, 4.772, 10.532], [3.448, 1.754, 12.058], [1.498, 8.148, 5.381], [10.365, 4.466, 8.969], [7.837, 3.798, 12.067], [6.758, 9.815, 5.751], [2.825, 8.132, 7.592], [5.894, 3.394, 9.904], [8.307, 6.558, 8.262], [2.994, 7.885, 5.984], [3.998, 8.063, 10.017], [2.702, 0.405, 10.072], [3.809, 3.34, 12.186], [8.932, 0.849, 6.801], [10.301, 7.668, 12.501], [9.318, 9.075, 5.483], [3.603, 5.219, 7.062], [0.397, 2.699, 7.054], [4.455, 2.186, 7.449], [5.073, 0.924, 6.612], [4.678, 3.85, 10.898], [0.7, 5.612, 11.145], [5.297, 2.321, 8.848], [10.45, 8.149, 7.591], [1.056, 3.74, 8.162], [5.193, 7.354, 12.354], [9.045, 8.014, 8.42], [8.076, 9.159, 7.842], [2.209, 5.706, 23.559], [2.229, 1.827, 19.714], [9.205, 5.706, 23.555], [9.258, 8.522, 18.352], [7.313, 4.402, 18.154], [3.974, 5.956, 19.438], [9.578, 1.475, 13.556], [7.48, 0.601, 19.477], [9.198, 2.897, 23.615], [2.204, 0.456, 23.565], [0.456, 1.748, 23.193], [0.46, 0.494, 21.609], [9.274, 3.3, 18.3], [9.211, 9.585, 22.095], [9.21, 0.457, 23.567], [0.455, 3.22, 21.807], [3.957, 6.996, 23.191], [7.993, 1.618, 17.711], [2.108, 4.524, 19.949], [5.706, 8.146, 23.618], [7.506, 5.945, 19.506], [5.702, 0.455, 23.551], [2.161, 6.017, 15.898], [7.465, 0.489, 21.609], [2.208, 4.333, 22.088], [9.227, 4.574, 19.944], [8.162, 6.865, 17.595], [0.141, 4.767, 17.83], [4.061, 0.901, 19.49], [5.622, 9.916, 19.942], [9.202, 4.331, 22.089], [7.443, 5.742, 21.609], [0.537, 5.947, 19.49], [5.548, 8.778, 17.969], [2.296, 7.098, 20.208], [5.7, 4.336, 22.092], [2.209, 2.898, 23.616], [9.067, 6.442, 14.84], [2.207, 8.148, 23.617], [0.884, 7.667, 15.734], [2.144, 9.786, 19.767], [5.776, 7.057, 19.15], [7.461, 8.466, 21.806], [9.273, 9.844, 19.921], [5.702, 5.704, 23.57], [9.228, 7.101, 19.822], [3.945, 0.487, 21.604], [9.24, 1.851, 19.778], [5.708, 9.577, 22.088], [5.699, 2.896, 23.616], [2.039, 1.576, 14.658], [3.958, 8.462, 21.798], [0.764, 7.831, 18.48], [3.952, 1.746, 23.185], [2.218, 3.543, 18.096], [3.954, 3.21, 21.79], [5.804, 2.004, 19.512], [7.456, 6.995, 23.193], [0.46, 8.466, 21.796], [0.461, 5.743, 21.604], [7.449, 3.216, 21.797], [0.474, 0.802, 19.36], [0.46, 7.0, 23.187], [2.208, 9.584, 22.09], [3.961, 5.739, 21.607], [7.939, 5.561, 16.076], [4.097, 1.314, 15.558], [5.742, 4.692, 20.048], [7.452, 1.75, 23.187], [9.212, 8.146, 23.619], [4.959, 0.212, 17.585], [3.585, 8.147, 18.312], [3.62, 2.004, 17.748], [7.469, 9.503, 18.144], [5.75, 3.552, 18.575], [5.811, 2.463, 16.789], [8.368, 1.896, 13.975], [2.416, 10.097, 16.013], [2.47, 3.97, 15.989], [2.362, 5.846, 17.899], [3.259, 2.86, 14.851], [4.224, 4.35, 18.21], [0.799, 9.464, 15.979], [8.379, 3.512, 16.16], [5.62, 7.948, 16.219], [4.633, 1.442, 16.882], [10.484, 9.996, 17.51], [6.107, 5.766, 15.476], [10.452, 7.273, 14.182], [0.513, 2.26, 17.921], [5.209, 6.775, 15.65], [2.768, 0.72, 15.398]]}, "structure_after_r2SCAN": {"cell_angstrom": [10.5, 10.5, 29.0], "elements": "Si Si O O O Si O Si Si O O Si O O Si O O O O O O Si O O Si Si Si Si O O O Si O O O O Si O Si O O O O O Si O O O Si O O Si O Si O O Si O O O Si O Si O O O O O Si O Si O O O O Hf O Hf O Hf O O Hf O Hf Hf O O Hf O O O Hf O Hf O Hf O O O Hf O Hf O Hf Hf O Hf O O O O O O O O O O O O Hf O O O O Hf Hf O O Hf O O O Hf Hf Hf O Hf O O Hf O O O O O Al O B O O O Al O Al O O B O O Al O B B", "tags": "01101100010001111011011010111101100111011111110010010011101000001100010021211111222212222112121221111122111221211121212122121212122221222111221111111111111111111111", "positions_angstrom": [[5.265, 9.789, 6.437], [7.481, 5.82, 9.391], [1.43, 5.939, 13.898], [4.364, 3.748, 6.842], [7.064, 5.215, 12.371], [1.874, 5.641, 12.332], [2.082, 4.79, 7.493], [4.171, 7.804, 8.45], [0.012, 1.104, 7.164], [3.569, 9.478, 12.126], [4.382, 6.175, 8.17], [0.307, 8.926, 6.172], [2.952, 1.602, 7.647], [7.961, 1.295, 15.061], [9.288, 8.388, 11.633], [7.807, 2.96, 13.456], [4.163, 6.748, 15.322], [5.263, 8.869, 7.815], [9.422, 3.652, 11.58], [9.37, 9.958, 12.056], [6.665, 4.502, 8.963], [3.958, 7.969, 11.623], [1.795, 2.927, 9.397], [0.81, 10.486, 6.276], [10.446, 0.128, 13.072], [8.231, 9.89, 6.409], [2.647, 8.404, 19.061], [6.702, 6.753, 11.853], [2.516, 4.163, 12.275], [1.335, 0.392, 12.286], [0.596, 0.721, 8.662], [7.75, 2.293, 16.292], [8.675, 5.618, 10.456], [3.448, 6.298, 5.801], [4.139, 8.991, 5.511], [7.879, 7.79, 12.197], [2.819, 0.356, 11.666], [7.006, 2.903, 10.953], [2.056, 1.378, 8.98], [2.837, 6.869, 11.955], [9.351, 8.26, 10.005], [10.701, 9.711, 14.404], [6.467, 6.742, 10.232], [4.58, 3.524, 13.574], [10.024, 4.75, 10.536], [3.631, 1.713, 12.015], [1.498, 8.148, 5.381], [10.365, 4.466, 8.969], [7.842, 3.774, 12.058], [6.758, 9.815, 5.751], [2.825, 8.132, 7.592], [5.892, 3.4, 9.887], [8.307, 6.558, 8.262], [2.994, 7.885, 5.984], [4.058, 8.075, 10.014], [2.755, 0.406, 10.042], [3.89, 3.318, 12.136], [8.932, 0.849, 6.801], [10.482, 7.717, 12.476], [9.318, 9.075, 5.483], [3.603, 5.219, 7.062], [0.397, 2.699, 7.054], [4.455, 2.186, 7.449], [5.073, 0.924, 6.612], [4.662, 3.905, 10.826], [0.732, 5.543, 11.2], [5.297, 2.321, 8.848], [10.45, 8.149, 7.591], [1.056, 3.74, 8.162], [5.305, 7.415, 12.368], [9.045, 8.014, 8.42], [8.076, 9.159, 7.842], [2.664, 5.835, 23.501], [2.661, 1.942, 19.694], [9.66, 5.835, 23.498], [9.688, 8.629, 18.284], [7.736, 4.51, 18.097], [4.416, 6.091, 19.383], [9.732, 1.531, 13.474], [7.915, 0.709, 19.421], [9.653, 3.025, 23.557], [2.659, 0.584, 23.507], [0.911, 1.876, 23.135], [0.915, 0.623, 21.551], [9.719, 3.406, 18.231], [9.666, 9.714, 22.038], [9.665, 0.586, 23.509], [0.91, 3.349, 21.749], [4.412, 7.124, 23.133], [8.394, 1.743, 17.676], [2.546, 4.652, 19.899], [6.162, 8.274, 23.56], [7.948, 6.061, 19.448], [6.157, 0.584, 23.494], [2.46, 6.108, 15.869], [7.92, 0.617, 21.551], [2.663, 4.462, 22.03], [9.674, 4.692, 19.87], [8.556, 6.969, 17.546], [0.592, 4.885, 17.766], [4.493, 1.014, 19.441], [6.068, 10.037, 19.885], [9.657, 4.46, 22.031], [7.898, 5.871, 21.551], [0.98, 6.073, 19.434], [5.996, 8.882, 17.892], [2.738, 7.223, 20.167], [6.155, 4.464, 22.034], [2.664, 3.026, 23.558], [9.324, 6.505, 14.809], [2.662, 8.277, 23.559], [1.156, 7.755, 15.688], [2.596, 9.903, 19.709], [6.224, 7.175, 19.091], [7.916, 8.595, 21.748], [9.719, 9.96, 19.858], [6.157, 5.832, 23.512], [9.669, 7.226, 19.761], [4.4, 0.615, 21.546], [9.679, 1.974, 19.714], [6.163, 9.706, 22.03], [6.154, 3.025, 23.558], [2.376, 1.643, 14.665], [4.413, 8.591, 21.74], [1.205, 7.962, 18.444], [4.407, 1.875, 23.127], [2.653, 3.658, 18.062], [4.409, 3.339, 21.732], [6.232, 2.124, 19.467], [7.911, 7.124, 23.135], [0.915, 8.595, 21.738], [0.916, 5.872, 21.546], [7.904, 3.345, 21.739], [0.91, 0.917, 19.308], [0.915, 7.128, 23.129], [2.664, 9.712, 22.032], [4.416, 5.868, 21.549], [8.21, 5.649, 16.056], [4.468, 1.403, 15.515], [6.192, 4.814, 19.991], [7.908, 1.878, 23.129], [9.667, 8.274, 23.561], [5.381, 0.315, 17.528], [4.048, 8.256, 18.294], [4.008, 2.089, 17.703], [7.907, 9.615, 18.094], [6.174, 3.663, 18.528], [6.184, 2.584, 16.771], [8.529, 1.91, 13.939], [2.805, 10.111, 15.897], [2.847, 4.075, 15.966], [2.79, 5.987, 17.85], [3.579, 2.935, 14.837], [4.647, 4.461, 18.179], [1.151, 9.562, 15.887], [8.731, 3.606, 16.073], [5.965, 8.076, 16.132], [5.02, 1.54, 16.837], [10.902, 10.114, 17.442], [6.362, 5.845, 15.489], [10.705, 7.331, 14.152], [0.95, 2.37, 17.875], [5.498, 6.898, 15.609], [3.145, 0.775, 15.35]]}, "run_times": ["melt and quench of 2 cells with the learned potential PET-MAD, 64 runs (164 atoms): 2,103 to 6,297 s each on 4 vCPUs (AMD EPYC, Intel Xeon).", "r²SCAN relaxation, 128 runs (164 atoms): 118 to 925 s each on 16 vCPUs (AMD EPYC, Intel Xeon).", "HSE06 single point, 4 runs (164 atoms): 369 to 558 s each on 16 vCPUs (AMD EPYC)."]}